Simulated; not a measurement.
{"formula": "Rb2Mg3SiAs4", "space_group": "C222", "property": "orbital make-up of the electronic states", "method": {"name": "r²SCAN+rVV10, with Löwdin's projections of the states", "program": "our DFT code", "known_error": "In our tests on 61 crystals, our DFT code and VASP agreed within 0.05 eV on a centre and 1 point on a share nine times in ten, but another choice of orbitals often changes a share by 10 to 60% of itself, and typically moves a centre by 0.1 eV, or by 0.3 for an early metal's d and 0.7 for a metal's p."}, "notes": ["Our DFT code projects the states on free atoms' orbitals, made orthogonal by Löwdin's method, and our own script averages over energy, so counts and shares are approximate.", "A shell's centre is the mean energy of the middle 80% of its filled states, over all its element's atoms, and its marks are the means around their 10% and 90% points. Its count includes its share of the bonds, so a formally empty shell has one too.", "Energies are from the valence-band top, and states are counted down to −17 eV. A shell may have gaps between its marks, so its centre is a mean and needn't be a level. Weight in a distant band can pull a mark far out, and the centre too.", "The shares of the highest filled and the lowest empty state are means over any states that are degenerate with them. Those within 0.3 eV can differ, since a flatter band nearby can outweigh that state.", "These states are calculated without spin–orbit coupling, which would split Rb 4p.", "The remaining notes are on the crystal's structure and ground state.", "The gap in r²SCAN+rVV10 is typically 20 to 30% too narrow, by our tests."], "caution": "Some of these results are doubtful; see the notes after them.", "structure": {"cell": {"a": 6.068, "b": 14.427, "c": 6.06}, "sites": [["Rb", "4k", 0.25, 0.25, 0.2513], ["Mg", "2a", 0, 0, 0], ["Mg", "2b", 0, 0.5, 0], ["Mg", "2c", 0.5, 0, 0.5], ["Si", "2d", 0, 0, 0.5], ["As", "8l", 0.2268, 0.1017, 0.7268]], "relaxed_in": "r²SCAN+rVV10", "starting_structure": "a calculated one, made by putting other elements into a structure from the Materials Project or the Crystallography Open Database and relaxing it with the learned potential PET-OMat"}, "values": {"filled_shells": {"Rb 4p": {"electrons_per_atom": 6.0, "centre_eV": -11.47, "lower_mark_eV": -11.7, "upper_mark_eV": -11.2}, "Si 3p": {"electrons_per_atom": 2.5, "centre_eV": null, "lower_mark_eV": null, "upper_mark_eV": -2.2}, "As 4s": {"electrons_per_atom": 1.7, "centre_eV": -9.94, "lower_mark_eV": -11.7, "upper_mark_eV": -4.9}, "As 4p": {"electrons_per_atom": 4.5, "centre_eV": -1.86, "lower_mark_eV": -4.3, "upper_mark_eV": -0.5}}, "shares_within_0.3_eV_of_the_valence_band_top_percent": {"As 4p": 95, "As 4s": 1, "the rest": 4}, "shares_within_0.3_eV_of_the_conduction_band_bottom_percent": {"As 4p": 31, "As 4s": 4, "Si 3p": 2, "the rest": 63}, "shares_of_the_highest_filled_state_percent": {"As 4p": 95, "As 4s": 2, "Si 3p": 1, "the rest": 2}, "shares_of_the_lowest_empty_state_percent": {"As 4p": 31, "As 4s": 3, "the rest": 66}}, "ground_state": {"method": "r²SCAN+rVV10", "program": "our DFT code", "energy_above_hull_meV_per_atom": 0, "magnetic_order": "none"}, "notes_on_the_results": {"notes": ["Part of Si 3p lies far down, among the s bands, which pull its lower mark down to −10.3 eV, and can pull its centre too, which comes out at −4.93 eV, so neither is given as a value.", "The highest energy at which Rb 4p holds most of the states is −11.22 eV, and the next band begins 0.70 eV above that.", "The rest of the states lies in shells that aren't named, such as most elements' outer s, or in no orbital, as between the atoms. At the conduction-band bottom it is so large that the named shells are a poor description. Most metals' empty p shells aren't projected on, so their neighbours' counts and shares take in part of that weight."]}, "run_times": {"this_property": ["Our DFT code, r²SCAN+rVV10 single point with density of states (10 atoms, 100 k-points, 900-point k-mesh for the density of states): 23 s on 16 vCPUs (AMD EPYC)."]}}